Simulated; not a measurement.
{"formula": "NbAsSe3", "space_group": "Pnma", "property": "electric field gradients and quadrupole couplings", "method": {"name": "r²SCAN+rVV10", "program": "dft", "known_error": "In our tests on 74 crystals, 83 quadrupole couplings of various elements lay typically 10% from the measured ones, and within 25% four times in five, though small ones can be far off."}, "notes": ["The gradients are for atoms at rest. Vzz is the tensor's principal value of largest size. A coupling is the size of eQVzz/h, for the isotope's tabulated quadrupole moment Q (Stone, IAEA, INDC(NDS)-0833, 2021). A site's number counts its element's sites in the structure's order."], "caution": "Some of these results are doubtful; see the notes after them.", "values": {"sites": {"Nb": {"Vzz_1e21_V_per_m2": -3.43, "asymmetry": 0.08, "isotope": "93Nb", "quadrupole_coupling_size_MHz": 26.5, "highest_NQR_line_MHz": 4.42}, "As": {"Vzz_1e21_V_per_m2": -15.9, "asymmetry": 0.02, "Vzz_axis": "at 43° to its shortest bond (to Se)", "isotope": "75As", "quadrupole_coupling_size_MHz": 119, "highest_NQR_line_MHz": 59.7}, "Se1": {"Vzz_1e21_V_per_m2": -37.6, "asymmetry": 0.3}, "Se2": {"Vzz_1e21_V_per_m2": 4.22, "asymmetry": 0.18}, "Se3": {"Vzz_1e21_V_per_m2": 32.0, "asymmetry": 0.04}}}, "structure": {"cell": {"a": 14.684, "b": 3.554, "c": 9.581}, "sites": [["Nb", "4c", 0.0446, 0.25, 0.0981], ["As", "4c", 0.3083, 0.25, 0.8663], ["Se", "4c", 0.0767, 0.25, 0.3893], ["Se", "4c", 0.0745, 0.25, 0.83], ["Se", "4c", 0.3181, 0.25, 0.6142]], "relaxed_in": "r²SCAN+rVV10", "starting_structure": "a calculated one from the Alexandria database"}, "ground_state": {"method": "r²SCAN+rVV10", "program": "dft", "energy_above_hull_meV_per_atom": 97, "magnetic_order": "none", "kind_of_order_is_decided_in_this_method": false}, "notes_on_the_results": {"notes": ["Among the atoms of As, Vzz lies along 2 different directions.", "By Löwdin's projections, As's p orbital along the axis of Vzz holds 1.10 electrons, and the two across it 0.86 each on average. These counts move charge from anions to cations, so they compare only between sites with like neighbours, and to about 0.03 electron. In our tests such counts followed large changes of a gradient, but not always those of about 10%.", "At Nb, Se1, Se2 and Se3, a coarser mesh of k-points may change the gradient by up to a quarter, or by 0.04 × 10²¹ V/m² where it is small."]}, "run_times": {"this_property": ["r²SCAN+rVV10 single point with electric field gradients, 2 runs (20 atoms): 32 s (390 k-points) and 37 s (168 k-points) on 16 vCPUs.", "r²SCAN+rVV10 single point (20 atoms, 168 k-points): 82 s on 16 vCPUs (Intel Xeon).", "Together these used 40 vCPU-minutes."]}}